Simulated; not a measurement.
{"formula": "ScMn6AlGe5", "space_group": "P-6m2", "property": "magnetic moments under pressure", "method": {"name": "r²SCAN, from cells of slightly less and more volume with the shape and atoms relaxed, at 0 K", "program": "dft", "known_error": "In our tests of r²SCAN on three strongly magnetic metals, the net moment's fall with pressure was within 12% of the measured one in two of them, but three times too small in YFe₂, and in 29 crystals whose d ln m/d ln V was 1 or more, another meta-GGA found no magnetic order in half, and typically differed by a factor of two in the rest."}, "notes": ["r²SCAN can give V, Cr or Mn moments that are too large, or that the real metal lacks, and may then make it far too soft. In one test, on ten metals in which a third or more of the atoms were of those elements and had at least 1 μB, three bulk moduli were 24 to 43% below the measured ones, and the rest within 18%.", "The remaining notes are on the crystal's structure and ground state.", "r²SCAN can give a metal moments that are too large, or that the real one lacks, and can choose the wrong order.", "r²SCAN's large moments on Mn made several metals' volumes over 5% too large in our tests."], "caution": "The crystal's structure or ground state is in some doubt; see the notes after the results.", "structure": {"cell": {"a": 5.157, "c": 8.246}, "sites": [["Sc", "1a", 0, 0, 0], ["Mn", "6n", 0.5009, 0.4991, 0.2474], ["Al", "1d", "1/3", "2/3", 0.5], ["Ge", "1c", "1/3", "2/3", 0], ["Ge", "1e", "2/3", "1/3", 0], ["Ge", "1f", "2/3", "1/3", 0.5], ["Ge", "2g", 0, 0, 0.341]], "relaxed_in": "r²SCAN", "starting_structure": "a calculated one, made by putting other elements into a structure from the Materials Project or the Crystallography Open Database and relaxing it with the learned potential PET-OMat"}, "values": {"log_moment_slope_with_log_volume": 1.34, "hydrostatic_bulk_modulus_GPa": 98.7}, "ground_state": {"method": "r²SCAN", "program": "dft", "energy_above_hull_meV_per_atom": 26, "magnetic_order": "antiferromagnetic"}, "notes_on_the_results": {"notes": ["With 2% less and more volume (steps of 0.02 in ln V), and the shape and atoms relaxed, in the same magnetic order, the pressure changes by +2.09 and −1.86 GPa, which is a bulk modulus of 98.7 GPa. Each 1% of volume changes a by 0.39% and c by 0.23%.", "The integral of the spin density's size, which is 1.49 μB per atom, changes by −2.69% when squeezed and by +2.68% when stretched, so d ln m/d ln V is 1.34.", "The remaining notes are on the crystal's structure and ground state.", "In its magnetic order, a distortion shifts atoms by up to 0.09 Å, which is averaged out in the structure that is given."]}, "run_times": {"this_property": ["r²SCAN relaxation in a fixed cell, 6 runs (26 atoms, 240 k-points, spin-polarised): from 62 s to 6.2 min (both of those: 2 steps) on 16 vCPUs, summing to 22 min."]}}